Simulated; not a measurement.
{"formula": "La2ScZrPt2", "space_group": "Ibam", "property": "Bader charges", "method": {"name": "r²SCAN, with Bader's analysis of the density", "program": "our DFT code", "known_error": "In our tests on over 100 crystals, our DFT code's and VASP's mean charges of an element differed by 0.01 e in the median, and by about 0.3 e at most, in perchlorates, where our DFT code's match a calculation with all the electrons."}, "notes": ["A Bader charge is not an oxidation state: in a salt it's usually smaller, and in an alloy it also counts how the atoms share the space.", "Our own script averages the atoms' charges, and gives any maximum of the density on a bond between two like atoms of a non-metal or metalloid to those atoms.", "Electrons between the atoms, as in an electride, count as an atom's unless the density has a maximum there.", "The values leave out spin–orbit coupling."], "values": {"mean_charges_e": {"La": 1.16, "Sc": 1.52, "Zr": 1.45, "Pt": -2.65}, "mean_basin_volumes_Å3": {"La": 26.5, "Sc": 11.8, "Zr": 15.7, "Pt": 36.0}}, "structure": {"cell": {"a": 6.669, "b": 13.692, "c": 6.672}, "sites": [["La", "8j", 0.245, 0.1894, 0], ["Sc", "4a", 0, 0, 0.25], ["Zr", "4b", 0.5, 0, 0.25], ["Pt", "8j", 0.2448, 0.4003, 0]], "relaxed_in": "r²SCAN", "starting_structure": "a calculated one from the Alexandria database"}, "ground_state": {"method": "r²SCAN", "program": "our DFT code", "energy_above_hull_meV_per_atom": 0, "magnetic_order": "none"}, "run_times": {"this_property": ["Our DFT code, r²SCAN single point with Bader charges (12 atoms, 288 k-points): 16 s on 16 vCPUs (AMD EPYC)."]}}